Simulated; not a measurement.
{"formula": "BaSnSi3O9", "space_group": "P-6c2", "property": "point defect", "of": {"defect": "Si vacancy"}, "method": {"name": "HSE06 supercell at one k-point, with the atoms held where r²SCAN left them after a search in PBEsol, and corrected for its size", "program": "VASP 6.6.1, with our DFT code for the band gap and the permittivities, and pydefect 0.10.1 for the correction", "known_error": "This sort of defect wasn't checked systematically, but donors' levels deeper than 0.1 eV were 0.3 eV from measured ones on average, and anion vacancies' 0.5 eV."}, "notes": ["Charges from +2 to −4 were calculated, in a supercell of 84 atoms whose images lie 9.9 Å apart. There, at one mean-value k-point, away from Γ, VASP relaxed 53 defect structures with PBEsol, and then, with r²SCAN, the best at each charge that the defect held. A relaxation stops, often at its first step in the second functional, once it is predicted to gain under 4 meV more in the first or 8 meV in the second, and that gain is counted. One that runs out of steps may have up to 50 meV left. The size correction (after Kumagai and Oba) uses a static permittivity of 7.2 to 8.1 by axis.", "VASP then ran HSE06 on seven of the defect's structures and on the perfect cell, with the atoms held. Those are the states that were stable in r²SCAN or might become so, and the hybrid hasn't tested any other charge. The valence-band top is the perfect cell's highest level, moved by r²SCAN's step from its k-point to the true top, and the gap of 5.8 eV is HSE06's by our DFT code. These values leave out spin–orbit coupling, which hardly changes the ground state's gap.", "Only the nearest neighbours are listed, so longer bonds may be left out.", "The remaining notes are on the crystal's structure and ground state.", "The gap in r²SCAN is typically 20 to 30% too narrow, by our tests."], "caution": "Some of these results are doubtful; see the notes after them.", "structure": {"cell": {"a": 6.753, "c": 9.888}, "sites": [["Ba", "2a", 0, 0, 0], ["Sn", "2c", "1/3", "2/3", 0], ["Si", "6k", 0.4479, 0.0503, 0.25], ["O", "6k", 0.4173, 0.2774, 0.25], ["O", "12l", 0.0873, 0.41, 0.1144]], "relaxed_in": "r²SCAN", "starting_structure": "a measured one from the Crystallography Open Database"}, "values": {"host_band_gap_eV": 5.8, "stable_charges": [2, 0, -1, -2, -4], "further_charges_may_be_stable": true, "transition_levels": [{"charges": "+2/0", "above_valence_band_eV": 1.73, "below_conduction_band_eV": 4.07}, {"charges": "0/-1", "above_valence_band_eV": 2.46, "below_conduction_band_eV": 3.34}, {"charges": "-1/-2", "above_valence_band_eV": 3.19, "below_conduction_band_eV": 2.61}, {"charges": "-2/-4", "above_valence_band_eV": 4.72, "below_conduction_band_eV": 1.08}]}, "ground_state": {"method": "r²SCAN", "program": "our DFT code", "energy_above_hull_meV_per_atom": 0, "magnetic_order": "none"}, "notes_on_the_results": {"notes": ["A hybrid can put a charge's structures and spins in another order than r²SCAN does, and tends to favour bonds between anions. So any other one that r²SCAN had relaxed was to be repeated too, if by r²SCAN's differences of energy it would come within 0.2 eV of being stable in HSE06, or within 0.8 eV where it has more such bonds than r²SCAN's choice. That added one run, at a charge of 0. For the charge of 0, a state with one more such bond and no unpaired electron lies 0.17 eV below the first one that HSE06 ran, and takes its place. r²SCAN had put it 0.06 eV above its own choice.", "As the Fermi level rises through the gap, the defect's charge goes from +2 to 0, then −1, then −2, then −4. (+2/0) lies 1.73 eV above the valence-band top and 4.07 eV below the conduction-band bottom. It takes more than one electron at once (negative U), and there the charge +1 lies 0.16 eV higher. (0/−1) lies 2.46 eV above the valence-band top and 3.34 eV below the conduction-band bottom. (−1/−2) lies 3.19 eV above the valence-band top and 2.61 eV below the conduction-band bottom. (−2/−4) lies 4.72 eV above the valence-band top and 1.08 eV below the conduction-band bottom. It takes more than one electron at once, but there the charge −3 lies 0.00 eV higher, so near that a negative U isn't shown.", "Counting from the valence-band top, the study from r²SCAN's energies, in the same gap, has (+2/+1) at 1.55 eV; (+1/0) at 1.66 eV; (0/−1) at 2.53 eV; (−1/−2) at 3.09 eV; (−2/−3) at 4.47 eV; (−3/−4) at 4.88 eV.", "At a charge of −4, one O atom nearby moves 1.1 Å away from the site, and then has 1 Si at 1.59 Å, while 2 other O atoms move 0.7 to 0.8 Å. At a charge of −2, one O atom nearby moves 1.6 Å, and then has 1 O at 1.47 Å, while one other O atom moves 1.0 Å away from the site. At a charge of −1, with one unpaired electron and 95% of the atoms' spin on two O, one O atom nearby moves 1.5 Å, and then has 1 O at 1.33 Å, while one other O atom moves 1.0 Å away from the site. At a charge of 0, one O atom nearby moves 1.9 Å, into the empty site, and then has 2 O at 1.41 to 1.50 Å. At a charge of +2, one O atom nearby moves 1.9 Å, into the empty site, and then has 2 O at 1.39 to 1.50 Å, while one other O atom moves 1.6 Å, and 4 atoms have between them formed 3 O–O bonds of 1.39 to 1.50 Å.", "At a charge of +2, HSE06 leaves a force of 1.2 eV/Å, net of any in the perfect cell, on an atom, so that state might gain up to some tenths of an eV by relaxing.", "At a charge of −2 at least one starting structure didn't settle, or rearranged the whole cell, and is left out. At a charge of −2 or above, the vacancy's holes can bond the anions around it in many ways. So further starting structures brought those anions together, or moved one towards the empty site. The most promising new structures, if any, were also relaxed in r²SCAN, and count where it finds them clearly lower. A still lower one isn't ruled out.", "HSE06 often makes so wide a gap too narrow, by a few tenths of an eV or, in the widest, by over 2 eV, so levels may lie further from one edge or both than is given, and one just inside the true gap may be missed."]}, "run_times": {"this_property": ["Our DFT code, r²SCAN single point (28 atoms, 48 k-points): 6 s on 16 vCPUs (AMD EPYC).", "Our DFT code, HSE06 single point with band energies (28 atoms, 18 k-points, bands at 1 k-point): 85 s on 16 vCPUs (AMD EPYC).", "Our DFT code, r²SCAN single point with band energies (28 atoms, 75 k-points, bands at 4 k-points): 21 s on 4 vCPUs (AMD EPYC).", "Our DFT code, r²SCAN DFPT Γ-point phonons, permittivity and Born charges with their ground state (28 atoms, 48 k-points, further k-points of its own for the field's response): 3.0 min on 4 vCPUs (AMD EPYC 9R45).", "pydefect, finite-size charge corrections, 51 runs: 2 to 4 s each on 4 vCPUs, summing to 2.2 min.", "Its runs, timed or not, include those on the perfect crystal, and the semilocal search for the defect's structures."]}}